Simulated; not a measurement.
{"formula": "TlAgZrTeSeS", "space_group": "P2_1/m", "property": "orbital make-up of the electronic states", "method": {"name": "r²SCAN+rVV10, with Löwdin's projections of the states", "program": "our DFT code", "known_error": "In our tests on 61 crystals, our DFT code and VASP agreed within 0.05 eV on a centre and 1 point on a share nine times in ten, but another choice of orbitals often changes a share by 10 to 60% of itself, and typically moves a centre by 0.1 eV, or by 0.3 for an early metal's d and 0.7 for a metal's p."}, "notes": ["Our DFT code projects the states on free atoms' orbitals, made orthogonal by Löwdin's method, and our own script averages over energy, so counts and shares are approximate.", "A shell's centre is the mean energy of the middle 80% of its filled states, over all its element's atoms, and its marks are the means around their 10% and 90% points. Its count includes its share of the bonds, so a formally empty shell has one too.", "Densities of states are of both spins, and are converged to about 5%, except beside narrow peaks and in dips. Those at the Fermi level are averaged over about 0.1 eV, so beside a steep edge they take in its tail.", "The rest of the states lies in shells that aren't named, such as most elements' outer s, or in no orbital, as between the atoms. Most metals' empty p shells aren't projected on, so their neighbours' counts and shares take in part of that weight.", "These states are calculated without spin–orbit coupling, which would split Se 4p, Te 5p and Tl 6p.", "The remaining notes are on the crystal's structure and ground state.", "r²SCAN+rVV10 puts Cu's and Ag's filled d levels too high, so such a compound's gap is typically 0.6 to 1.1 eV too narrow, and can close."], "structure": {"cell": {"a": 8.329, "b": 3.939, "c": 9.866, "beta": 108.87}, "sites": [["Tl", "2e", 0.2322, 0.25, 0.2516], ["Ag", "2e", 0.0723, 0.25, 0.6058], ["Zr", "2e", 0.6755, 0.25, 0.1471], ["Te", "2e", 0.7115, 0.25, 0.4483], ["Se", "2e", 0.1097, 0.25, 0.8792], ["S", "2e", 0.5384, 0.25, 0.8716]], "relaxed_in": "r²SCAN+rVV10", "starting_structure": "a calculated one from the Open Quantum Materials Database"}, "values": {"filled_shells": {"Tl 6s": {"electrons_per_atom": 1.9, "centre_eV": -5.55, "lower_mark_eV": -7.1, "upper_mark_eV": -2.3}, "Tl 6p": {"electrons_per_atom": 1.0, "centre_eV": null, "lower_mark_eV": null, "upper_mark_eV": -2.2}, "Ag 4d": {"electrons_per_atom": 9.8, "centre_eV": -5.1, "lower_mark_eV": -5.9, "upper_mark_eV": -3.4}, "Zr 4d": {"electrons_per_atom": 2.7, "centre_eV": null, "lower_mark_eV": null, "upper_mark_eV": -1.8}, "Te 5s": {"electrons_per_atom": 1.8, "centre_eV": -11.61, "lower_mark_eV": -12.2, "upper_mark_eV": -7.8}, "Te 5p": {"electrons_per_atom": 4.5, "centre_eV": -2.93, "lower_mark_eV": -5.8, "upper_mark_eV": -1.1}, "Se 4p": {"electrons_per_atom": 4.6, "centre_eV": -3.51, "lower_mark_eV": -5.8, "upper_mark_eV": -1.9}, "S 3p": {"electrons_per_atom": 4.6, "centre_eV": -4.06, "lower_mark_eV": -5.8, "upper_mark_eV": -2.1}}, "states_at_the_fermi_level_per_eV_per_atom": 0.038, "mean_states_per_eV_per_atom_in_ranges_from_the_fermi_level": {"−1.5 to 0 eV": 0.16, "−0.3 to 0 eV": 0.049, "0 to 0.3 eV": 0.12, "0 to 1.5 eV": 0.6}, "shares_at_the_fermi_level_percent": {"Zr 4d": 61, "Te 5p": 18, "S 3p": 6, "Se 4p": 3, "Ag 4d": 3, "Tl 6p": 1, "the rest": 7}, "states_at_the_fermi_level_per_eV_per_atom_of_its_element": {"Tl 6s": 0.001, "Tl 6p": 0.002, "Ag 4d": 0.006, "Zr 4d": 0.14, "Te 5s": 0.001, "Te 5p": 0.041, "Se 4p": 0.007, "S 3p": 0.014}}, "ground_state": {"method": "r²SCAN+rVV10", "program": "our DFT code", "energy_above_hull_meV_per_atom": 12, "magnetic_order": "none"}, "notes_on_the_results": {"notes": ["Part of Tl 6p lies far down, among the s bands, which pull its lower mark down to −13.4 eV, and can pull its centre too, which comes out at −5.66 eV, so neither is given as a value.", "Part of Zr 4d lies far down, among the s bands, which pull its lower mark down to −10.1 eV, and can pull its centre too, which comes out at −4.12 eV, so neither is given as a value.", "Energies are from the Fermi level, and states are counted down to −12 eV, or −17 for Tl 6s, Tl 6p, Zr 4d, Te 5s, Te 5p, Se 4p and S 3p. A shell may have gaps between its marks, so its centre is a mean and needn't be a level. Weight in a distant band can pull a mark far out, and the centre too.", "Within 1.5 eV of the Fermi level the density of states, per eV and atom and averaged over about 0.1 eV, is highest (1.12) at +1.20 eV. Within 1.5 eV of the Fermi level it is lowest (0.026) at −0.05 eV."]}, "run_times": {"this_property": ["Our DFT code, r²SCAN+rVV10 single point with density of states (12 atoms, 180 k-points, 1,071-point k-mesh for the density of states): 86 s on 16 vCPUs (Intel Xeon)."]}}